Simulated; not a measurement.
{"series": "Core levels after adsorption of MoO2Cl2 on AlN(0001)", "what_changes": "how the surface is ended", "about": "These values are gathered from the members' own records, and the series may have further members that aren't given here. A pair of members is compared in the methods that have both. The methods disagree on it if two put it in opposite orders, each by more than any stated margin, and it's otherwise too close to tell if one is within that margin. Signs are counted likewise. A percentage is null where the mean size is within the margin. Agreement between methods doesn't show that they're right.", "quantities": [{"quantity": "Mo 3d5/2 binding energy from the clean face's vacuum level, in eV", "methods_and_checks": ["Plane-wave PAW DFT in VASP 6.6.1, as the difference of total energies with and without a core hole, corrected on a surface for the hole's periodic images. Each functional takes the same structure, which r²SCAN+rVV10 in our DFT code relaxed, mostly from a learned potential's proposal. Each element's binding energies are tied to one measured line, so the functionals' agreement on their size shows little, and it's their changes between members that test them. The runs have a frozen core, and on our test molecules r²SCAN's 2p shifts of Al, Si, P and S were on average 6 to 7% larger than all-electron PySCF's, by up to 0.6 eV, and some metals' were off by as large a share or more. A small shift whose initial- and final-state parts nearly cancel can be off by a larger one. A member with unlike atoms of an element gives the sort that its note names. Unless the quantity names an element, that atom can be of another element from one member to the next, as the one that binds comes first. Outside metals each face has its own zero, its vacuum level, so a change of binding energy between faces includes that of their potentials, and spectra wouldn't show it as it stands. Members can differ in their site and coverage, and their own records have the known errors."], "members": [{"member": "AlN(0001), with three F for every four top Al atoms", "note": "3d5/2 of Mo in MoO2Cl2, bonded to 2 O and 2 Cl, and to F of the surface; its own record has a doubt; its sort is unchecked against measurements. Its energy was slow to settle, probably as electrons drifted into a level that the hole pulls down, so every functional's value may include some or all of that transfer. Its values, but for PBEsol's, are from a second start, which stops sooner, with less transfer of electrons, and where a transfer is real the first may be the better.", "HSE06": 240.73, "PBEsol": 239.27}, {"member": "AlN(0001), with NH₂ on three in four of the top Al atoms and NH₃ on the rest", "note": "3d5/2 of Mo in MoO2Cl2, bonded to 2 O and 2 Cl, and to N of the surface; its own record has a doubt; its sort is unchecked against measurements", "r²SCAN": 234.26, "HSE06": 234.87, "PBEsol": 233.89}, {"member": "AlN(0001), with OH on three in four of the top Al atoms and H₂O on the rest", "note": "3d5/2 of Mo in MoO2Cl2, bonded to 2 O and 2 Cl, and to O of the surface; its own record has a doubt; its sort is unchecked against measurements. Its energy was slow to settle, probably as electrons drifted into a level that the hole pulls down, so every functional's value may include some or all of that transfer. Its values, but for PBEsol's, are from a second start, which stops sooner, with less transfer of electrons, and where a transfer is real the first may be the better.", "HSE06": 238.51, "PBEsol": 237.18}]}, {"quantity": "shift from free MoO2Cl2's Mo bonded to 2 O and 2 Cl, in eV", "methods_and_checks": ["Plane-wave PAW DFT in VASP 6.6.1, as the difference of total energies with and without a core hole, corrected on a surface for the hole's periodic images. Each functional takes the same structure, which r²SCAN+rVV10 in our DFT code relaxed, mostly from a learned potential's proposal. Each element's binding energies are tied to one measured line, so the functionals' agreement on their size shows little, and it's their changes between members that test them. The runs have a frozen core, and on our test molecules r²SCAN's 2p shifts of Al, Si, P and S were on average 6 to 7% larger than all-electron PySCF's, by up to 0.6 eV, and some metals' were off by as large a share or more. A small shift whose initial- and final-state parts nearly cancel can be off by a larger one. A member with unlike atoms of an element gives the sort that its note names. Unless the quantity names an element, that atom can be of another element from one member to the next, as the one that binds comes first. Outside metals each face has its own zero, its vacuum level, so a change of binding energy between faces includes that of their potentials, and spectra wouldn't show it as it stands. Members can differ in their site and coverage, and their own records have the known errors."], "members": [{"member": "AlN(0001), with three F for every four top Al atoms", "note": "3d5/2 of Mo in MoO2Cl2, bonded to 2 O and 2 Cl, and to F of the surface; counted from free MoO2Cl2's Mo bonded to 2 O and 2 Cl; its own record has a doubt; its sort is unchecked against measurements. Its energy was slow to settle, probably as electrons drifted into a level that the hole pulls down, so every functional's value may include some or all of that transfer. Its values, but for PBEsol's, are from a second start, which stops sooner, with less transfer of electrons, and where a transfer is real the first may be the better.", "HSE06": 0.46, "PBEsol": 0.13}, {"member": "AlN(0001), with NH₂ on three in four of the top Al atoms and NH₃ on the rest", "note": "3d5/2 of Mo in MoO2Cl2, bonded to 2 O and 2 Cl, and to N of the surface; counted from free MoO2Cl2's Mo bonded to 2 O and 2 Cl; its own record has a doubt; its sort is unchecked against measurements", "r²SCAN": -5.35, "HSE06": -5.4, "PBEsol": -5.25}, {"member": "AlN(0001), with OH on three in four of the top Al atoms and H₂O on the rest", "note": "3d5/2 of Mo in MoO2Cl2, bonded to 2 O and 2 Cl, and to O of the surface; counted from free MoO2Cl2's Mo bonded to 2 O and 2 Cl; its own record has a doubt; its sort is unchecked against measurements. Its energy was slow to settle, probably as electrons drifted into a level that the hole pulls down, so every functional's value may include some or all of that transfer. Its values, but for PBEsol's, are from a second start, which stops sooner, with less transfer of electrons, and where a transfer is real the first may be the better.", "HSE06": -1.76, "PBEsol": -1.96}]}, {"quantity": "O 1s binding energy from the clean face's vacuum level, in eV", "methods_and_checks": ["Plane-wave PAW DFT in VASP 6.6.1, as the difference of total energies with and without a core hole, corrected on a surface for the hole's periodic images. Each functional takes the same structure, which r²SCAN+rVV10 in our DFT code relaxed, mostly from a learned potential's proposal. Each element's binding energies are tied to one measured line, so the functionals' agreement on their size shows little, and it's their changes between members that test them. The runs have a frozen core, and on our test molecules r²SCAN's 2p shifts of Al, Si, P and S were on average 6 to 7% larger than all-electron PySCF's, by up to 0.6 eV, and some metals' were off by as large a share or more. A small shift whose initial- and final-state parts nearly cancel can be off by a larger one. A member with unlike atoms of an element gives the sort that its note names. Unless the quantity names an element, that atom can be of another element from one member to the next, as the one that binds comes first. Outside metals each face has its own zero, its vacuum level, so a change of binding energy between faces includes that of their potentials, and spectra wouldn't show it as it stands. Members can differ in their site and coverage, and their own records have the known errors."], "members": [{"member": "AlN(0001), with three F for every four top Al atoms", "note": "1s of O in MoO2Cl2, bonded to Mo, and to Al of the surface; its own record has a doubt; its sort is unchecked against measurements", "r²SCAN": 538.64, "HSE06": 538.73, "PBEsol": 538.65}, {"member": "AlN(0001), with NH₂ on three in four of the top Al atoms and NH₃ on the rest", "note": "1s of O in MoO2Cl2, bonded to Mo; its own record has a doubt; its sort is unchecked against measurements", "r²SCAN": 532.66, "HSE06": 532.56, "PBEsol": 532.89}, {"member": "AlN(0001), with OH on three in four of the top Al atoms and H₂O on the rest", "note": "1s of O in MoO2Cl2, bonded to Mo; its own record has a doubt; its sort is unchecked against measurements. Its energy was slow to settle, probably as electrons drifted into a level that the hole pulls down, so every functional's value may include some or all of that transfer.", "r²SCAN": 536.33, "HSE06": 536.4, "PBEsol": 536.36}], "agreement": {"margin": 0.1, "all methods": {"on_each_member's_sign": {"agree": 3, "disagree": 0}, "on_each_pair's_order": {"agree": 3, "disagree": 0}}, "HSE06 against r²SCAN": {"on_each_member's_sign": {"agree": 3, "disagree": 0}, "on_each_pair's_order": {"agree": 3, "disagree": 0}, "mean_difference": 0.02, "mean_absolute_difference_as_percent_of_the_mean_size": 0.0, "mean_absolute_difference_in_changes_between_members_as_percent_of_their_mean_size": 3.2}, "PBEsol against r²SCAN": {"on_each_member's_sign": {"agree": 3, "disagree": 0}, "on_each_pair's_order": {"agree": 3, "disagree": 0}, "mean_difference": 0.09, "mean_absolute_difference_as_percent_of_the_mean_size": 0.0, "mean_absolute_difference_in_changes_between_members_as_percent_of_their_mean_size": 3.7}}}, {"quantity": "shift from free MoO2Cl2's O bonded to Mo, in eV", "methods_and_checks": ["Plane-wave PAW DFT in VASP 6.6.1, as the difference of total energies with and without a core hole, corrected on a surface for the hole's periodic images. Each functional takes the same structure, which r²SCAN+rVV10 in our DFT code relaxed, mostly from a learned potential's proposal. Each element's binding energies are tied to one measured line, so the functionals' agreement on their size shows little, and it's their changes between members that test them. The runs have a frozen core, and on our test molecules r²SCAN's 2p shifts of Al, Si, P and S were on average 6 to 7% larger than all-electron PySCF's, by up to 0.6 eV, and some metals' were off by as large a share or more. A small shift whose initial- and final-state parts nearly cancel can be off by a larger one. A member with unlike atoms of an element gives the sort that its note names. Unless the quantity names an element, that atom can be of another element from one member to the next, as the one that binds comes first. Outside metals each face has its own zero, its vacuum level, so a change of binding energy between faces includes that of their potentials, and spectra wouldn't show it as it stands. Members can differ in their site and coverage, and their own records have the known errors."], "members": [{"member": "AlN(0001), with three F for every four top Al atoms", "note": "1s of O in MoO2Cl2, bonded to Mo, and to Al of the surface; counted from free MoO2Cl2's O bonded to Mo; its own record has a doubt; its sort is unchecked against measurements", "HSE06": 0.29, "PBEsol": 0.19}, {"member": "AlN(0001), with NH₂ on three in four of the top Al atoms and NH₃ on the rest", "note": "1s of O in MoO2Cl2, bonded to Mo; counted from free MoO2Cl2's O bonded to Mo; its own record has a doubt; its sort is unchecked against measurements", "r²SCAN": -5.73, "HSE06": -5.88, "PBEsol": -5.57}, {"member": "AlN(0001), with OH on three in four of the top Al atoms and H₂O on the rest", "note": "1s of O in MoO2Cl2, bonded to Mo; counted from free MoO2Cl2's O bonded to Mo; its own record has a doubt; its sort is unchecked against measurements. Its energy was slow to settle, probably as electrons drifted into a level that the hole pulls down, so every functional's value may include some or all of that transfer.", "r²SCAN": -2.07, "HSE06": -2.04, "PBEsol": -2.1}]}, {"quantity": "Cl 2p3/2 binding energy from the clean face's vacuum level, in eV", "methods_and_checks": ["Plane-wave PAW DFT in VASP 6.6.1, as the difference of total energies with and without a core hole, corrected on a surface for the hole's periodic images. Each functional takes the same structure, which r²SCAN+rVV10 in our DFT code relaxed, mostly from a learned potential's proposal. Each element's binding energies are tied to one measured line, so the functionals' agreement on their size shows little, and it's their changes between members that test them. The runs have a frozen core, and on our test molecules r²SCAN's 2p shifts of Al, Si, P and S were on average 6 to 7% larger than all-electron PySCF's, by up to 0.6 eV, and some metals' were off by as large a share or more. A small shift whose initial- and final-state parts nearly cancel can be off by a larger one. A member with unlike atoms of an element gives the sort that its note names. Unless the quantity names an element, that atom can be of another element from one member to the next, as the one that binds comes first. Outside metals each face has its own zero, its vacuum level, so a change of binding energy between faces includes that of their potentials, and spectra wouldn't show it as it stands. Members can differ in their site and coverage, and their own records have the known errors."], "members": [{"member": "AlN(0001), with three F for every four top Al atoms", "note": "2p3/2 of Cl in MoO2Cl2, bonded to Mo; its own record has a doubt; its sort is unchecked against measurements. Its energy was slow to settle, probably as electrons drifted into a level that the hole pulls down, so every functional's value may include some or all of that transfer.", "HSE06": 206.01}, {"member": "AlN(0001), with NH₂ on three in four of the top Al atoms and NH₃ on the rest", "note": "2p3/2 of Cl in MoO2Cl2, bonded to Mo; its own record has a doubt; its sort is unchecked against measurements", "r²SCAN": 200.65, "HSE06": 200.63, "PBEsol": 200.82}, {"member": "AlN(0001), with OH on three in four of the top Al atoms and H₂O on the rest", "note": "2p3/2 of Cl in MoO2Cl2, bonded to Mo; its own record has a doubt; its sort is unchecked against measurements. Its energy was slow to settle, probably as electrons drifted into a level that the hole pulls down, so every functional's value may include some or all of that transfer.", "r²SCAN": 203.85, "HSE06": 203.92, "PBEsol": 203.85}]}, {"quantity": "shift from free MoO2Cl2's Cl bonded to Mo, in eV", "methods_and_checks": ["Plane-wave PAW DFT in VASP 6.6.1, as the difference of total energies with and without a core hole, corrected on a surface for the hole's periodic images. Each functional takes the same structure, which r²SCAN+rVV10 in our DFT code relaxed, mostly from a learned potential's proposal. Each element's binding energies are tied to one measured line, so the functionals' agreement on their size shows little, and it's their changes between members that test them. The runs have a frozen core, and on our test molecules r²SCAN's 2p shifts of Al, Si, P and S were on average 6 to 7% larger than all-electron PySCF's, by up to 0.6 eV, and some metals' were off by as large a share or more. A small shift whose initial- and final-state parts nearly cancel can be off by a larger one. A member with unlike atoms of an element gives the sort that its note names. Unless the quantity names an element, that atom can be of another element from one member to the next, as the one that binds comes first. Outside metals each face has its own zero, its vacuum level, so a change of binding energy between faces includes that of their potentials, and spectra wouldn't show it as it stands. Members can differ in their site and coverage, and their own records have the known errors."], "members": [{"member": "AlN(0001), with three F for every four top Al atoms", "note": "2p3/2 of Cl in MoO2Cl2, bonded to Mo; counted from free MoO2Cl2's Cl bonded to Mo; its own record has a doubt; its sort is unchecked against measurements. Its energy was slow to settle, probably as electrons drifted into a level that the hole pulls down, so every functional's value may include some or all of that transfer.", "HSE06": -0.58, "PBEsol": -0.7}, {"member": "AlN(0001), with NH₂ on three in four of the top Al atoms and NH₃ on the rest", "note": "2p3/2 of Cl in MoO2Cl2, bonded to Mo; counted from free MoO2Cl2's Cl bonded to Mo; its own record has a doubt; its sort is unchecked against measurements", "r²SCAN": -5.89, "HSE06": -5.96, "PBEsol": -5.75}, {"member": "AlN(0001), with OH on three in four of the top Al atoms and H₂O on the rest", "note": "2p3/2 of Cl in MoO2Cl2, bonded to Mo; counted from free MoO2Cl2's Cl bonded to Mo; its own record has a doubt; its sort is unchecked against measurements. Its energy was slow to settle, probably as electrons drifted into a level that the hole pulls down, so every functional's value may include some or all of that transfer.", "r²SCAN": -2.7, "HSE06": -2.67, "PBEsol": -2.72}]}, {"quantity": "shift from the substrate's own line, of a surface atom that the species has changed, in eV", "methods_and_checks": ["Plane-wave PAW DFT in VASP 6.6.1, as the difference of total energies with and without a core hole, corrected on a surface for the hole's periodic images. Each functional takes the same structure, which r²SCAN+rVV10 in our DFT code relaxed, mostly from a learned potential's proposal. Each element's binding energies are tied to one measured line, so the functionals' agreement on their size shows little, and it's their changes between members that test them. The runs have a frozen core, and on our test molecules r²SCAN's 2p shifts of Al, Si, P and S were on average 6 to 7% larger than all-electron PySCF's, by up to 0.6 eV, and some metals' were off by as large a share or more. A small shift whose initial- and final-state parts nearly cancel can be off by a larger one. A member with unlike atoms of an element gives the sort that its note names. Unless the quantity names an element, that atom can be of another element from one member to the next, as the one that binds comes first. Outside metals each face has its own zero, its vacuum level, so a change of binding energy between faces includes that of their potentials, and spectra wouldn't show it as it stands. Members can differ in their site and coverage, and their own records have the known errors."], "members": [{"member": "AlN(0001), with three F for every four top Al atoms", "note": "2p3/2 of surface Al bonded to 3 N, and to O of the species; its own record has a doubt; its sort is unchecked against measurements. Its polar slab has a field that, by a PBEsol test of one ending, lowers the top's lines against the substrate's own by roughly 0.55 eV, which can be most of a shift.", "r²SCAN": 0.18, "HSE06": 0.19, "PBEsol": 0.16}, {"member": "AlN(0001), with NH₂ on three in four of the top Al atoms and NH₃ on the rest", "note": "1s of surface N bonded to Al, and to Mo of the species; its own record has a doubt; its sort is unchecked against measurements. Its polar slab has a field that, by a PBEsol test of one ending, lowers the top's lines against the substrate's own by roughly 0.55 eV, which can be most of a shift.", "r²SCAN": -1.16, "HSE06": -1.13, "PBEsol": -1.06}], "agreement": {"margin": 0.1, "all methods": {"on_each_member's_sign": {"agree": 2, "disagree": 0}, "on_each_pair's_order": {"agree": 1, "disagree": 0}}, "HSE06 against r²SCAN": {"on_each_member's_sign": {"agree": 2, "disagree": 0}, "on_each_pair's_order": {"agree": 1, "disagree": 0}, "mean_difference": 0.02, "mean_absolute_difference_as_percent_of_the_mean_size": 3.0, "mean_absolute_difference_in_changes_between_members_as_percent_of_their_mean_size": 1.5}, "PBEsol against r²SCAN": {"on_each_member's_sign": {"agree": 2, "disagree": 0}, "on_each_pair's_order": {"agree": 1, "disagree": 0}, "mean_difference": 0.04, "mean_absolute_difference_as_percent_of_the_mean_size": 9.0, "mean_absolute_difference_in_changes_between_members_as_percent_of_their_mean_size": 9.0}}}]}